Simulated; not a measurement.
{"formula": "Rb2P2S6", "space_group": "Immm", "property": "dielectric response", "method": {"name": "r²SCAN perturbation theory for the field, and r²SCAN+rVV10 finite displacements for the vibrations, at 0 K", "program": "dft", "known_error": "In our tests against measurements, in r²SCAN, electronic permittivities of main-group and closed-shell compounds were typically 4% too high (65 crystals), and static ones under 20 were 4% off (85, mostly measured at room temperature)."}, "notes": ["The indices and the reflectance, at normal incidence, hold well below the gap and above the vibrations, and the polarisability is by Clausius and Mossotti's relation. A single permittivity is a mean over directions, and the single index and the reflectance follow from the mean electronic permittivity. The principal indices are listed lowest first, and the birefringence is their spread.", "Tensors have x along a and y in the plane of a and b, and a Born tensor is that of the atom at its site's listed position, with a row for each direction of the field. An element's sites are numbered in the structure's order.", "The listed frequencies are harmonic, at Γ and transverse, with each degenerate set given once. Stability away from Γ wasn't calculated.", "The remaining notes are on the crystal's structure and ground state.", "The gap in r²SCAN+rVV10 is typically 20 to 30% too narrow, by our tests."], "values": {"static_permittivity": 5.91, "electronic_permittivity": 3.85, "ionic_permittivity": 2.06, "refractive_index": 1.96, "principal_refractive_indices": [1.82, 2.017, 2.045], "birefringence": 0.225, "reflectance_below_the_gap": 0.106, "electronic_polarisability_Å3_per_formula_unit": 31.0, "static_permittivity_tensor": [[5.97, 0, 0], [0, 4.99, 0], [0, 0, 6.77]], "electronic_permittivity_tensor": [[4.07, 0, 0], [0, 3.31, 0], [0, 0, 4.18]], "born_charges_e": [{"site": "Rb", "mean": 1.21, "tensor": [[1.24, 0, 0], [0, 1.15, 0], [0, 0, 1.23]]}, {"site": "P", "mean": 2.48, "tensor": [[2.94, 0, 0], [0, 0.76, 0], [0, 0, 3.72]]}, {"site": "S1", "mean": -1.07, "tensor": [[-0.42, 0, 0], [0, -0.73, 0], [0, 0, -2.06]]}, {"site": "S2", "mean": -1.31, "tensor": [[-1.88, 0, 0.54], [0, -0.59, 0], [0.8, 0, -1.45]]}], "infrared_active_frequencies_cm-1": [76, 76, 85, 94, 193, 235, 257, 388, 525, 538, 659], "permittivity_that_each_adds": [0.52, 0.11, 0.46, 0.38, 0.02, 0.04, 0.01, 0.13, 0.02, 0.24, 0.14], "other_optical_frequencies_cm-1": [47, 63, 64, 77, 92, 95, 116, 169, 183, 197, 252, 309, 334, 411, 603, 665], "highest_polar_longitudinal_frequency_cm-1": 693}, "structure": {"cell": {"a": 6.932, "b": 8.335, "c": 9.225}, "sites": [["Rb", "4g", 0, 0.2632, 0], ["P", "4i", 0, 0, 0.34], ["S", "4h", 0, 0.1876, 0.5], ["S", "8m", 0.2445, 0, 0.2304]], "relaxed_in": "r²SCAN+rVV10", "starting_structure": "a calculated one from the Materials Project"}, "ground_state": {"method": "r²SCAN+rVV10", "program": "dft", "energy_above_hull_meV_per_atom": 0, "magnetic_order": "none"}, "notes_on_the_results": {"notes": ["Of the 2.06 that the ions add to the mean permittivity, 0.52 comes from the vibration at 76 cm⁻¹ (kinetic energy 59% Rb, 29% S and 11% P), 0.46 from that at 85 cm⁻¹ (59% Rb, 29% S and 11% P) and 0.38 from that at 94 cm⁻¹ (59% Rb, 29% S and 12% P). The polar vibrations' mean frequency, weighted by what each adds and taken over inverse squares, is 97 cm⁻¹.", "The lowest optical vibration's kinetic energy is 67% Rb and 28% S, and the highest one's 64% P and 36% S.", "The structure's symmetry forbids piezoelectricity."]}, "run_times": {"this_property": ["r²SCAN+rVV10 finite-difference Γ-point phonons with their ground state (10 atoms, 72 k-points): 40 s on 16 vCPUs (AMD EPYC).", "r²SCAN DFPT permittivity and Born charges with their ground state (10 atoms, 72 k-points, further k-points of its own for the field's response): 19 s on 16 vCPUs (AMD EPYC).", "Together these used 16 vCPU-minutes."]}}